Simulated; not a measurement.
{"formula": "Sc4Sb2AsSe", "space_group": "P2/m", "property": "Mössbauer parameters", "of": {"nucleus": "121Sb"}, "method": {"name": "r²SCAN", "program": "dft", "known_error": "In our tests its isomer shifts missed 16 measured ones by 0.5 mm/s on average, and its quadrupole couplings missed 83 measured ones of various elements, three of them Sb's, by 10% in the median."}, "notes": ["The parameters are for atoms at rest. Velocities are for the γ ray of 37.13 keV. The coupling is eQVzz, for the ground level's tabulated quadrupole moment Q of −543 mb (Stone, IAEA, INDC(NDS)-0833, 2021). A site's number counts its element's sites in the structure's order.", "The isomer shift is against InSb, from the density at the nucleus by a straight line that is fitted to the measured shifts of 16 sites. In our tests that line put InSb itself at +0.47 mm/s, and not at zero. How well it ranks similar crystals hasn't been tested.", "Spin–orbit coupling is left out, which can move the gradients at and beside Sb. In our tests it moved some heavy elements' by next to nothing, and Bi's in Bi₂Se₃ by over half."], "caution": "Some of these results are doubtful; see the notes after them.", "values": {"sites": {"Sb1": {"isomer_shift_mm_per_s": 1.4, "quadrupole_coupling_mm_per_s": 0.43, "Vzz_1e21_V_per_m2": -0.98, "asymmetry": 0.03, "Vzz_axis": "along c"}, "Sb2": {"isomer_shift_mm_per_s": 1.38, "quadrupole_coupling_mm_per_s": 0.39, "Vzz_1e21_V_per_m2": -0.9, "asymmetry": 0.51, "Vzz_axis": "at 45° to its shortest bond (to Sc)"}}, "mean_isomer_shift_mm_per_s": 1.39}, "structure": {"cell": {"a": 6.924, "b": 3.998, "c": 6.993, "beta": 109.24}, "sites": [["Sc", "2m", 0.2392, 0, 0.732], ["Sc", "2n", 0.249, 0.5, 0.2643], ["Sb", "1a", 0, 0, 0], ["Sb", "1e", 0.5, 0.5, 0], ["As", "1f", 0, 0.5, 0.5], ["Se", "1g", 0.5, 0, 0.5]], "relaxed_in": "r²SCAN", "starting_structure": "a calculated one from the Alexandria database"}, "ground_state": {"method": "r²SCAN", "program": "dft", "energy_above_hull_meV_per_atom": 27, "magnetic_order": "none"}, "notes_on_the_results": {"notes": ["At Sb1, a coarser mesh of k-points changes the quadrupole coupling by 0.03 mm/s.", "By Löwdin's projections, Sb1's valence shell holds 1.58 s and 4.06 p electrons, of which the p orbital along the axis of Vzz holds 1.37 electrons, and the two across it 1.35 each on average; Sb2's valence shell holds 1.60 s and 4.09 p electrons, of which the p orbital along the axis of Vzz holds 1.38 electrons, and the two across it 1.36 each on average. These counts move charge from anions to cations, so they compare only between sites with like neighbours, and to about 0.03 electron. In our tests an imbalance of under 0.2 electron followed the gradient poorly. In a few test crystals an s electron was worth about −19 mm/s of shift, and a p electron +1."]}, "run_times": {"this_property": ["r²SCAN single point with electric field gradients, 2 runs (8 atoms): 19 s (1,008 k-points) and 36 s (2,200 k-points) on 16 vCPUs (AMD EPYC).", "r²SCAN single point (8 atoms, 480 k-points): 16 s on 16 vCPUs (AMD EPYC).", "Together these used 19 vCPU-minutes."]}}